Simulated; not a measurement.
{"film": "amorphous In–Ga–Zn oxide (In:Ga:Zn = 1:2:1)", "defect": "one added F", "series": "Added F atoms in amorphous In–Ga–Zn oxide (In:Ga:Zn = 1:2:1), from site to site", "method": "Plane-wave PAW DFT in our DFT code, at the one k-point (¼, ¼, ¼) and at the film's own fixed lattice. r²SCAN found the structures, with the middle of a smooth cutoff at 330 eV in the searches and then at 540 eV. HSE06, DD-PBE0 and HISS are single points at those structures, at 510 eV. DD-PBE0 has 1/ε∞ = 0.287 of exact exchange, by the film's calculated ε∞, and HISS is a double range-separated hybrid. An even number of electrons was relaxed without spin, and then tested for a lower magnetic state in r²SCAN, but not in the hybrids. \"HSE06, relaxed\" is no single point, but has each structure converged again in HSE06. At each charge DFT relaxed starting structures about the site. Where a first round of those gave a form of the wanted sort, with an even number of electrons, a learned potential proposed more. The lowest form of that sort was taken, which needn't be the lowest in the cell. Where hops were searched, it then settled, step by step, into any lower minimum that it reaches with its charge kept, either over less than 0.2 eV or, if that minimum is no hop away, by a way no higher than its lowest hop. The film wasn't annealed about it. Only the ion F⁻ was searched, between the film's atoms or in the place of an O that it pushes out. The first starts lay within about 3.5 Å of the chosen O, and were followed wherever they relaxed to. A formation energy has the Fermi level at the same method's conduction edge, counts F from ½F₂ at rest, and has Kumagai and Oba's correction for a charge's images. The edges are from a 2×2×2 mesh through Γ. Electrons that spread over more than a quarter of the atoms are the band's, and give no value. Atoms' charges and spins, lengths and harmonic wavenumbers are r²SCAN's, the last with all but the defect's own atoms held. A free energy adds the ideal gases, those atoms' modes and an O₂'s spin states, less the chosen O's three modes for each O of the film that those atoms include or replace, and no other change in the film's vibrations or edges. To see whether the glass itself had relaxed, each of r²SCAN's forms was undone and relaxed, which can miss a gain. A form one hop away wasn't, and may include one. It's the end of a hop that was recorded, and others may end lower. In, Ga and Zn count as bonded to O, F or N within 2.65, 2.35 and 2.5 Å, and to Cl within 0.35 more. Two anions are bonded within 2.1 Å, or 2.3 with Cl. A metal's count of O leaves out an added O₂. Its bond to O is broken or made if it passes that length by 0.15 Å on both sides. Coordinates are in Å from the middle of the defect's anions, or from the O that has most of a lone hole, as are a form's distances to the chosen site and to other forms. The film's change leaves out any atom that is added or taken out, with its bonds.", "film's_making": "The film is modelled by 8 cubic, periodic and stoichiometric cells of 171 atoms, with no surface and no hydrogen of their own. A learned potential cooled each from a melt, at 10 K/ps from 1,900 to 700 K, at no pressure. r²SCAN relaxed the cells to zero pressure, though a cube keeps a shear stress of about 1 GPa, and aged them: it put a vacancy (neutral, and +2) or a proton at each O, or a hydride beside each metal atom, relaxed, undid that and relaxed again, and kept any form that was over 0.04 eV lower with no O–O or metal–metal bond. A wider search can still find lower ones. A sputtered or ALD film isn't made so, and its structure may differ.", "known_errors": "At 30 sites of ten such defects in three compositions, r²SCAN's search was repeated with up to twice the starts and other random shakes. Of their 55 forms, 51 kept their energy within 0.05 eV. The other four differed by 0.3 to 0.5 eV (20 to 35% of r²SCAN's mean gap), two each way, so a search can miss a lower form. In cells four times as large, relaxed again in r²SCAN at the lower cutoff and with no new search, 55 formation energies moved by 0.13 eV, and 39 levels by 0.12 (root mean squares; both about 9% of that gap). Those of charged added O, of two holes and of two trapped electrons moved by up to 0.5. At the same structures, 16 r²SCAN levels differed in VASP by 0.04 eV, and 47 formation energies by 0.08 (root mean squares; 3 and 6% of that gap).", "lab_check": "No energy or level of this defect in an amorphous film was compared with a measurement, so those and their trends with composition are unchecked. In crystals, the enthalpies of making ZnF₂ and GaF₃ from their metals' oxides and F₂, with O₂ given off, were compared with measured ones, at 298 K and with r²SCAN's harmonic modes. HSE06's were 2.5% off (0.05 eV for each F; a root mean square), within our bar of 0.2 eV, r²SCAN's and DD-PBE0's 3%, and HISS's 6%. HSE06's gap of amorphous InGaZnO₄ is 21% under measured ones, and DD-PBE0's and HISS's are 8 to 9% over.", "cell": {"atoms": "In18 Ga36 Zn18 O99", "side_Å": 12.83, "film's_density_g/cm³": 5.66}, "site": "cell 3, site 118, an O that was chosen at random, apart from its cell's others", "cell's_gap_eV": {"r²SCAN": 1.67, "HSE06": 2.81, "DD-PBE0": 3.88, "HISS": 3.77, "HSE06, relaxed": 2.84}, "calculated_static_permittivity_in_the_correction": 12.2, "charges": [{"charge": "−1", "starting_structures": "45", "it_is": "a fluoride ion", "its_anions": [{"atom": "F", "its_metals_(and_how_many_O_each_has)": "Ga at 2.16 Å (4 O), Zn at 2.17 Å (4 O), In at 2.31 Å (5 O)", "Bader_charge_e": -0.8}], "from_the_chosen_site_Å": 6.52, "film's_change": {"furthest_move": "O by 0.80 Å", "move_over_0.5_Å": "2 O", "bonds_broken": "1 In–O", "bonds_made": "1 Ga–O and 1 Zn–O"}, "atoms_within_3.5_Å_xyz": "F 0.00 0.00 0.00; Ga 1.82 1.07 0.48; Zn -0.55 0.35 -2.07; In -2.20 0.31 0.63; O -1.80 1.63 -1.02; O -0.95 1.47 2.02; O 1.12 2.38 -0.60; O 2.02 -0.29 1.76; O -0.18 -1.57 -2.24; O 2.70 -0.25 -0.61; O -1.63 -1.13 2.17; Zn -0.73 3.03 -0.14; Ga 2.56 -1.75 0.67; Zn -1.50 -2.64 -1.28; O -2.96 -1.39 -0.56; Ga -0.80 0.11 3.22", "its_own_atoms'_wavenumbers_cm⁻¹": [283, 276, 222], "formation_energy_eV": {"r²SCAN": -2.9, "HSE06": -2.95, "DD-PBE0": -3.48, "HISS": -3.68, "HSE06, relaxed": -2.97}, "of_which_the_images'_correction_in_r²SCAN_eV": 0.12, "to_add_for_a_free_energy_eV": {"against": "1 bar of F₂", "100 °C": 0.32}}], "notes": ["At charge −1, the film doesn't go back once the defect is undone, but in r²SCAN stays 0.05 eV over where it began."], "note_on_the_runs": "A run of rough relaxations has up to four, with the time of all and the steps of the longest.", "run_times": ["rough r²SCAN relaxations of a search, in our DFT code, 13 runs (171 to 172 atoms): 88 to 1,206 s each on 4 vCPUs (AMD EPYC, Intel Xeon).", "relaxations with a learned potential, and not DFT (172 atoms): 8 s on one shared H100.", "r²SCAN relaxation and single point, in our DFT code, 2 runs (171 to 172 atoms): 252 to 533 s each on 8 vCPUs (Intel Xeon).", "single points in HSE06, DD-PBE0, HISS, with the search for lower states, in our DFT code (172 atoms): 40 s on one H100.", "HSE06 relaxation and single point, in our DFT code (172 atoms): 37 s on one H100.", "r²SCAN force constants by finite differences, in our DFT code, 2 runs (171 to 172 atoms): 276 to 425 s each on 8 vCPUs (AMD EPYC, Intel Xeon).", "the molecule F₂ in each method, with its modes, in our DFT code (2 atoms): 127 s on 8 vCPUs (AMD EPYC).", "rough r²SCAN relaxations of a search, in our DFT code (171 atoms): 50 s on 8 vCPUs (AMD EPYC).", "r²SCAN relaxation and single point, in our DFT code (171 atoms): 15 s on one H200.", "single points in HSE06, DD-PBE0, HISS, with the search for lower states, in our DFT code (171 atoms): 42 s on one H200.", "HSE06 relaxation and single point, in our DFT code (171 atoms): 29 s on one H200.", "single points in r²SCAN, HSE06, DD-PBE0, HISS, with the search for lower states, in our DFT code (171 atoms): 118 s on one H200.", "single points in HSE06, with the search for lower states, in our DFT code (171 atoms): 37 s on one H200."]}